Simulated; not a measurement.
{"formula": "Rb4H4Te2O10·10H2O", "space_group": "P-1", "property": "spin–orbit splittings at the band edges", "method": {"name": "r²SCAN with spin–orbit coupling", "program": "dft", "known_error": "In our tests on 11 semiconductors with no atom heavier than tellurium, r²SCAN's split-off energies were typically 5% under the measured ones (in Carrier and Wei, arXiv:cond-mat/0403409), while its gaps are usually too narrow, and its spin splittings have had only one test against measurement (Sakano et al., arXiv:1205.3005)."}, "notes": ["The bands, and so the gap, were made self-consistent with spin–orbit coupling, with no atom moved.", "The crystal has an inversion, which with time reversal keeps every level twofold, so no band's spins are split.", "Coordinates of k are in the reciprocal axes of the conventional cell.", "The remaining notes are on the crystal's structure and ground state.", "The gap in r²SCAN is typically 20 to 30% too narrow, by our tests."], "structure": {"cell": {"a": 7.071, "b": 8.3, "c": 9.348, "alpha": 101.89, "beta": 98.27, "gamma": 94.76}, "sites": [["Rb", "2i", 0.0564, 0.0434, 0.2056], ["Rb", "2i", 0.4406, 0.6328, 0.7095], ["H", "2i", 0.0047, 0.5579, 0.1834], ["H", "2i", 0.086, 0.8568, 0.5012], ["H", "2i", 0.0974, 0.4525, 0.3734], ["H", "2i", 0.1079, 0.3553, 0.696], ["H", "2i", 0.1781, 0.3326, 0.4739], ["H", "2i", 0.2089, 0.3654, 0.032], ["H", "2i", 0.2111, 0.6594, 0.0202], ["H", "2i", 0.2811, 0.2073, 0.9425], ["H", "2i", 0.3086, 0.642, 0.1752], ["H", "2i", 0.3329, 0.9345, 0.9133], ["H", "2i", 0.3612, 0.736, 0.41], ["H", "2i", 0.4103, 0.8862, 0.0624], ["Te", "2i", 0.368, 0.0718, 0.6105], ["O", "2i", 0.0797, 0.4648, 0.7473], ["O", "2i", 0.1486, 0.1772, 0.5803], ["O", "2i", 0.2091, 0.5877, 0.0903], ["O", "2i", 0.2142, 0.4113, 0.4147], ["O", "2i", 0.2176, 0.8497, 0.5513], ["O", "2i", 0.2157, 0.2474, 0.0266], ["O", "2i", 0.2983, 0.8649, 0.9816], ["O", "2i", 0.3812, 0.0749, 0.8107], ["O", "2i", 0.4048, 0.0526, 0.3997], ["O", "2i", 0.4578, 0.7175, 0.3448]], "relaxed_in": "r²SCAN", "starting_structure": "a calculated one from the Materials Project"}, "values": {"r²SCAN_gap_without_the_coupling_eV": 4.04, "r²SCAN_gap_with_the_coupling_eV": 4.04, "valence_top_at": "near k = (−0.25, 0.17, 0.42)", "conduction_bottom_at": "Γ", "valence_spin_splitting_meV": 0, "valence_spin_splitting_coefficient_α_eV_Å": 0, "conduction_spin_splitting_meV": 0, "conduction_spin_splitting_coefficient_α_eV_Å": 0}, "ground_state": {"method": "r²SCAN", "program": "dft", "energy_above_hull_meV_per_atom": 0, "magnetic_order": "none"}, "notes_on_the_results": {"notes": ["Without the coupling, neither edge is a threefold level that lies clear of the other bands, so no split-off energy is given."]}, "run_times": {"this_property": ["r²SCAN+SOC single point with band energies (50 atoms, 24 k-points, with a search for the band edges over many further k-points): 44 s on 16 vCPUs (AMD EPYC)."]}}